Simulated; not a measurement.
{"material": "amorphous Hf₂Sc₂O₇ on monolayer WSe₂", "family": "amorphous insulators on monolayer channels", "design": {"channel": "WSe2", "host": "Hf", "guest": "Sc", "share": 0.5, "nitrogen": 0}, "what": "one periodic stack of amorphous Hf₂Sc₂O₇ and monolayer WSe₂, with two interfaces", "formula": "Hf22Sc22W12H8O81Se24", "method": "A stack is periodic, with one perfect trigonal prismatic sheet of 12 formula units between the two faces of a film of the insulator. The film was melted and quenched alone by the learned potential PET-MAD, with every mass set to 25 u, and four hydrogens on each face, which extra anions balance (two H₂O in an oxide). Restraints kept it within 21 Å, the anions apart, and each hydrogen on an anion near its face. That potential, with D3's dispersion, laid the sheet on the film and set the stack's height. Then r²SCAN+rVV10 relaxed its atoms for up to about eight steps at Γ, and r²SCAN at one other k-point lined up the sheet and the film's middle by the potentials at their atoms. The insulator's edges are medians over 6 cells of the glass alone, which PET-MAD quenched and r²SCAN relaxed. They are from PBE0 with 1/ε∞ of exact exchange, in one snapshot of PET-MAD's zero-point and 300 K vibrations. The sheet is cut from the 2H crystal, as r²SCAN+rVV10 relaxes that. Its edges are the free sheet's in HSE06, each moved as spin–orbit coupling moves r²SCAN's. The code is our DFT code, but for the crystal, the spin–orbit shifts and the glass's ε∞, which are VASP's.", "check_against_measurements": {"summary": "This method failed its check, against 20 barriers for holes by photoemission on MoS₂ and WS₂ of one or more layers. A change of insulator was 1.31 eV off (root mean square), where 0.5 was allowed and predicting no change gives 1.28. The values were 1.0 eV off, and the worst, one each of TiO₂ and ZnO, 2.5 eV. Three changes of channel on silica were 0.95 eV off, against 0.57. Six conduction edges by internal photoemission were from 0.4 eV too low to 1.4 eV too high. These figures are from before hydrogen was tethered to the anions in the melt. The channel's gap, which the barrier for electrons subtracts, is unchecked, as are the density, the permittivity and the bonds.", "properties": {}}, "caveats": ["The barriers rest on the dipoles of the film's faces, which the potential and the assumed amount of hydrogen set, and the standard errors leave that out. The potential feels no long-range field, and nothing keeps a film unpolarised. So a stack's barriers are for the film's middle, between faces whose own can differ by 2 eV. An insulator that is grown on a sheet may meet it quite differently, and its screening of the sheet's gap isn't included.", "A stack has a gap if r²SCAN gives it over 0.3 eV at its one k-point. The others are averaged in, and the mean is unsound if they are the majority.", "By our own rule, a cell is partly crystallised if its cations' strongest Bragg peak is over half a perfect crystal's. Glassy ones have 0.15 to 0.4 of it, and some lie between.", "The hybrid's gaps of these glasses can miss those of real films by about 2 eV either way. Silica's is 9.9 eV against a measured 8.9 (Afanas'ev and Stesmans, 2000).", "The quick quench leaves defects in some films, such as molecules of water, or silicon with under four anions."], "this_stack": {"electron_barrier_ev": 2.63, "hole_barrier_ev": 1.686, "r2scan_gap_at_one_k_point_ev": 2.304}, "mean_of_all_stacks": {"electron_barrier_ev": 2.032, "hole_barrier_ev": 2.284, "percent_with_a_gap": 100.0}, "partly_crystallised": false, "strongest_bragg_peak_of_the_cations": 0.33, "closest_pair_across_without_hydrogen": {"atoms": "Se–Sc", "angstrom": 3.01}, "hydrogens_on_no_anion": 0, "oxygens_with_two_or_more_hydrogens": 0, "quench_ps": 13.8, "structure_from_learned_potential": {"lattice_angstrom": [[11.424, 0.0, 0.0], [-5.712, 9.894, 0.0], [0.0, 0.0, 25.789]], "sites_fractional": [["W", 0.175, 0.6909, 0.0511], ["Se", 0.8424, 0.357, 0.9866], ["Se", 0.8408, 0.3553, 0.1145], ["W", 0.3414, 0.0226, 0.0498], ["Se", 0.0094, 0.6899, 0.9857], ["Se", 0.0077, 0.6899, 0.1153], ["W", 0.1743, 0.1875, 0.0497], ["Se", 0.8422, 0.8557, 0.9857], ["Se", 0.8424, 0.8563, 0.1148], ["W", 0.342, 0.525, 0.0508], ["Se", 0.0082, 0.1889, 0.9863], ["Se", 0.0089, 0.1889, 0.1146], ["W", 0.5075, 0.8569, 0.0508], ["Se", 0.1751, 0.5251, 0.9871], ["Se", 0.1749, 0.5228, 0.1155], ["W", 0.5102, 0.3558, 0.0495], ["Se", 0.1749, 0.0219, 0.9849], ["Se", 0.1754, 0.023, 0.1146], ["W", 0.6759, 0.6897, 0.0506], ["Se", 0.3426, 0.3579, 0.9862], ["Se", 0.3421, 0.3556, 0.1131], ["W", 0.8419, 0.022, 0.0502], ["Se", 0.5084, 0.6915, 0.9873], ["Se", 0.509, 0.6901, 0.1152], ["W", 0.6739, 0.1886, 0.0497], ["Se", 0.3411, 0.8554, 0.9858], ["Se", 0.3419, 0.8576, 0.1154], ["W", 0.8424, 0.5239, 0.0504], ["Se", 0.508, 0.1886, 0.9848], ["Se", 0.5082, 0.1892, 0.1142], ["W", 0.0091, 0.8563, 0.0501], ["Se", 0.6765, 0.5237, 0.9857], ["Se", 0.6746, 0.522, 0.1147], ["W", 0.0089, 0.3562, 0.0507], ["Se", 0.6745, 0.0211, 0.9855], ["Se", 0.6756, 0.0234, 0.1147], ["O", 0.284, 0.7044, 0.6345], ["Hf", 0.8218, 0.187, 0.4489], ["Hf", 0.1329, 0.4401, 0.5139], ["Sc", 0.6276, 0.9821, 0.5619], ["O", 0.2164, 0.2806, 0.4278], ["Sc", 0.7026, 0.0523, 0.7298], ["O", 0.2032, 0.9139, 0.8125], ["O", 0.4285, 0.1329, 0.8005], ["O", 0.7269, 0.4901, 0.4077], ["O", 0.2792, 0.6335, 0.5367], ["Sc", 0.6864, 0.59, 0.4762], ["O", 0.0635, 0.5659, 0.4853], ["O", 0.3313, 0.8677, 0.4097], ["O", 0.9366, 0.3486, 0.4056], ["O", 0.7083, 0.2414, 0.755], ["O", 0.7109, 0.1896, 0.5852], ["O", 0.398, 0.4169, 0.6408], ["O", 0.3264, 0.5128, 0.3503], ["Sc", 0.8937, 0.2274, 0.6109], ["O", 0.1155, 0.2639, 0.3322], ["O", 0.022, 0.7397, 0.4309], ["O", 0.8747, 0.7294, 0.7814], ["Sc", 0.6605, 0.8614, 0.4489], ["O", 0.9762, 0.8712, 0.5516], ["Sc", 0.3154, 0.3592, 0.3099], ["O", 0.3834, 0.4912, 0.7999], ["Hf", 0.4931, 0.0227, 0.447], ["O", 0.3403, 0.2085, 0.5653], ["O", 0.4436, 0.365, 0.3648], ["Hf", 0.4747, 0.1359, 0.5903], ["O", 0.3141, 0.5611, 0.7174], ["Sc", 0.2655, 0.713, 0.4617], ["Hf", 0.402, 0.9431, 0.8007], ["O", 0.2772, 0.9786, 0.6089], ["O", 0.9188, 0.0792, 0.4273], ["O", 0.3601, 0.3599, 0.24], ["Hf", 0.9004, 0.3918, 0.7407], ["O", 0.5458, 0.4255, 0.7383], ["O", 0.4856, 0.3856, 0.464], ["O", 0.8205, 0.4974, 0.7088], ["O", 0.8507, 0.197, 0.881], ["Sc", 0.0839, 0.8979, 0.6188], ["O", 0.5766, 0.917, 0.7882], ["O", 0.8319, 0.544, 0.4989], ["O", 0.0682, 0.5762, 0.3587], ["O", 0.6833, 0.6479, 0.658], ["Hf", 0.0278, 0.1231, 0.7105], ["O", 0.3437, 0.7094, 0.8221], ["O", 0.5837, 0.8689, 0.6887], ["Hf", 0.5901, 0.4656, 0.6091], ["O", 0.6946, 0.8481, 0.8582], ["O", 0.3769, 0.1246, 0.4484], ["Hf", 0.3833, 0.4709, 0.4213], ["O", 0.9219, 0.2974, 0.5138], ["Hf", 0.5226, 0.7042, 0.8159], ["O", 0.5939, 0.3278, 0.5562], ["O", 0.4873, 0.0294, 0.7248], ["Hf", 0.703, 0.8358, 0.6465], ["O", 0.1475, 0.999, 0.3568], ["O", 0.0258, 0.6027, 0.7811], ["O", 0.2953, 0.2229, 0.8629], ["O", 0.1126, 0.0304, 0.4586], ["O", 0.0626, 0.5128, 0.6938], ["Sc", 0.4061, 0.8547, 0.6806], ["O", 0.0141, 0.0346, 0.8463], ["Sc", 0.288, 0.8187, 0.574], ["O", 0.2194, 0.8417, 0.501], ["O", 0.2289, 0.5186, 0.4381], ["Sc", 0.081, 0.1242, 0.3871], ["Sc", 0.4642, 0.6427, 0.53], ["O", 0.5273, 0.5891, 0.8791], ["O", 0.6512, 0.7194, 0.7635], ["O", 0.5349, 0.2602, 0.6538], ["Hf", 0.9441, 0.9888, 0.5025], ["Hf", 0.0632, 0.7867, 0.758], ["Hf", 0.2836, 0.2159, 0.4903], ["O", 0.5777, 0.786, 0.5836], ["O", 0.1482, 0.2355, 0.7749], ["O", 0.5928, 0.5697, 0.547], ["Hf", 0.6877, 0.0166, 0.854], ["O", 0.4812, 0.9612, 0.6145], ["Sc", 0.9556, 0.5843, 0.6447], ["Sc", 0.3473, 0.405, 0.87], ["O", 0.1694, 0.3106, 0.68], ["Sc", 0.0136, 0.7239, 0.5144], ["O", 0.0877, 0.0782, 0.6425], ["Sc", 0.7212, 0.6, 0.7303], ["O", 0.938, 0.4232, 0.6022], ["O", 0.262, 0.7894, 0.7416], ["O", 0.0781, 0.7217, 0.5873], ["O", 0.3225, 0.2001, 0.7301], ["O", 0.4932, 0.0415, 0.5246], ["O", 0.4865, 0.8293, 0.4848], ["Sc", 0.8448, 0.8871, 0.7883], ["Sc", 0.188, 0.9199, 0.4249], ["Hf", 0.3468, 0.3934, 0.7275], ["O", 0.1583, 0.3726, 0.8836], ["O", 0.7981, 0.8013, 0.4704], ["Hf", 0.5247, 0.2308, 0.7318], ["Sc", 0.2038, 0.5124, 0.6508], ["Hf", 0.2298, 0.1063, 0.8009], ["O", 0.3128, 0.4261, 0.5109], ["O", 0.0406, 0.3943, 0.7909], ["O", 0.8921, 0.2183, 0.6937], ["Sc", 0.9265, 0.5377, 0.4229], ["O", 0.788, 0.5232, 0.6019], ["O", 0.7685, 0.012, 0.5043], ["Hf", 0.7898, 0.3838, 0.5494], ["Hf", 0.217, 0.2568, 0.6063], ["O", 0.8365, 0.0848, 0.7934], ["Hf", 0.5584, 0.3119, 0.4096], ["O", 0.1289, 0.3708, 0.59], ["O", 0.8346, 0.9542, 0.71], ["O", 0.521, 0.1371, 0.3702], ["O", 0.1027, 0.1681, 0.5352], ["O", 0.6539, 0.0169, 0.4141], ["O", 0.802, 0.0174, 0.6088], ["O", 0.5385, 0.6451, 0.4507], ["Sc", 0.0168, 0.2313, 0.8307], ["Hf", 0.1993, 0.5941, 0.7706], ["O", 0.6717, 0.2376, 0.4577], ["O", 0.0221, 0.774, 0.6817], ["Sc", 0.1213, 0.431, 0.3702], ["O", 0.5108, 0.9953, 0.8685], ["O", 0.054, 0.9814, 0.7523], ["H", 0.3712, 0.3599, 0.2032], ["H", 0.1259, 0.6652, 0.3451], ["H", 0.171, 0.9862, 0.3224], ["H", 0.584, 0.1254, 0.3494], ["H", 0.1424, 0.4448, 0.8932], ["H", 0.8522, 0.2515, 0.91], ["H", 0.0153, 0.0098, 0.8819], ["H", 0.5937, 0.6415, 0.9049]]}, "structure_after_r2scan": {"lattice_angstrom": [[11.424, 0.0, 0.0], [-5.712, 9.894, 0.0], [0.0, 0.0, 25.789]], "sites_fractional": [["W", 0.1838, 0.7216, 0.0499], ["Se", 0.8515, 0.3877, 0.9849], ["Se", 0.8505, 0.3872, 0.1138], ["W", 0.3508, 0.0546, 0.0492], ["Se", 0.0182, 0.7219, 0.9846], ["Se", 0.017, 0.7208, 0.1146], ["W", 0.183, 0.2191, 0.0495], ["Se", 0.8511, 0.8878, 0.985], ["Se", 0.8506, 0.8869, 0.1146], ["W", 0.351, 0.5561, 0.0494], ["Se", 0.0168, 0.2186, 0.9854], ["Se", 0.018, 0.2206, 0.1149], ["W", 0.5161, 0.8877, 0.0502], ["Se", 0.1837, 0.5556, 0.9851], ["Se", 0.1841, 0.5542, 0.1144], ["W", 0.5193, 0.3873, 0.0489], ["Se", 0.1836, 0.0534, 0.9843], ["Se", 0.1845, 0.0543, 0.1145], ["W", 0.6836, 0.7209, 0.0496], ["Se", 0.351, 0.3877, 0.9855], ["Se", 0.3517, 0.388, 0.1128], ["W", 0.8508, 0.0539, 0.0502], ["Se", 0.517, 0.7236, 0.9854], ["Se", 0.5171, 0.7209, 0.1148], ["W", 0.6832, 0.2203, 0.0491], ["Se", 0.3502, 0.8874, 0.9846], ["Se", 0.3498, 0.8884, 0.1147], ["W", 0.8515, 0.5551, 0.0494], ["Se", 0.5172, 0.2199, 0.9837], ["Se", 0.5177, 0.2211, 0.114], ["W", 0.0179, 0.8876, 0.0498], ["Se", 0.6857, 0.5553, 0.9846], ["Se", 0.6842, 0.5539, 0.1141], ["W", 0.018, 0.3867, 0.0496], ["Se", 0.6829, 0.0515, 0.9853], ["Se", 0.6838, 0.0549, 0.1145], ["O", 0.2787, 0.6956, 0.6351], ["Hf", 0.817, 0.1754, 0.4506], ["Hf", 0.1292, 0.4299, 0.5138], ["Sc", 0.6238, 0.9712, 0.563], ["O", 0.2127, 0.2692, 0.4279], ["Sc", 0.703, 0.0455, 0.7286], ["O", 0.2023, 0.9076, 0.8128], ["O", 0.4279, 0.1272, 0.8015], ["O", 0.7211, 0.4788, 0.4088], ["O", 0.2744, 0.622, 0.5373], ["Sc", 0.681, 0.5779, 0.4765], ["O", 0.0592, 0.5552, 0.4856], ["O", 0.3267, 0.8562, 0.4103], ["O", 0.9351, 0.3371, 0.4078], ["O", 0.7068, 0.2303, 0.7554], ["O", 0.708, 0.1794, 0.586], ["O", 0.3958, 0.4084, 0.6415], ["O", 0.3203, 0.4985, 0.3503], ["Sc", 0.8918, 0.2178, 0.6094], ["O", 0.1104, 0.2514, 0.3328], ["O", 0.0163, 0.7279, 0.4312], ["O", 0.8742, 0.7221, 0.7821], ["Sc", 0.6566, 0.8504, 0.4495], ["O", 0.9727, 0.8613, 0.5519], ["Sc", 0.3101, 0.3458, 0.3107], ["O", 0.3836, 0.4885, 0.7992], ["Hf", 0.488, 0.0115, 0.4477], ["O", 0.3373, 0.1992, 0.5655], ["O", 0.4407, 0.3543, 0.3651], ["Hf", 0.4709, 0.1264, 0.5904], ["O", 0.312, 0.5536, 0.7166], ["Sc", 0.2616, 0.7011, 0.4619], ["Hf", 0.3992, 0.9362, 0.8006], ["O", 0.2725, 0.9689, 0.6082], ["O", 0.9143, 0.0675, 0.4283], ["O", 0.3517, 0.3454, 0.2394], ["Hf", 0.899, 0.3831, 0.7406], ["O", 0.5444, 0.4178, 0.7387], ["O", 0.4797, 0.373, 0.4644], ["O", 0.8171, 0.4871, 0.7091], ["O", 0.8519, 0.1921, 0.8808], ["Sc", 0.0793, 0.8887, 0.619], ["O", 0.5761, 0.9106, 0.7873], ["O", 0.8284, 0.5335, 0.4994], ["O", 0.0627, 0.5638, 0.3592], ["O", 0.6805, 0.638, 0.6584], ["Hf", 0.026, 0.1162, 0.7107], ["O", 0.3412, 0.7047, 0.8215], ["O", 0.5828, 0.8626, 0.6885], ["Hf", 0.5873, 0.455, 0.6095], ["O", 0.6949, 0.8455, 0.8582], ["O", 0.3725, 0.1128, 0.4491], ["Hf", 0.3791, 0.4594, 0.4215], ["O", 0.9184, 0.2852, 0.5158], ["Hf", 0.5219, 0.7023, 0.8152], ["O", 0.5902, 0.3176, 0.5563], ["O", 0.4819, 0.0212, 0.7248], ["Hf", 0.7011, 0.8261, 0.647], ["O", 0.1451, 0.9899, 0.3573], ["O", 0.0233, 0.5952, 0.7813], ["O", 0.2933, 0.2214, 0.863], ["O", 0.1079, 0.0188, 0.4593], ["O", 0.0607, 0.5043, 0.6941], ["Sc", 0.4037, 0.8465, 0.6807], ["O", 0.0155, 0.0298, 0.8465], ["Sc", 0.2826, 0.8078, 0.5742], ["O", 0.2144, 0.8298, 0.501], ["O", 0.2253, 0.5082, 0.438], ["Sc", 0.0756, 0.1121, 0.3875], ["Sc", 0.4602, 0.6322, 0.5306], ["O", 0.5229, 0.5903, 0.8807], ["O", 0.651, 0.7131, 0.7641], ["O", 0.5314, 0.2506, 0.654], ["Hf", 0.94, 0.9792, 0.5032], ["Hf", 0.0622, 0.7799, 0.7581], ["Hf", 0.279, 0.2043, 0.4906], ["O", 0.5737, 0.7756, 0.5844], ["O", 0.1489, 0.2306, 0.7749], ["O", 0.5875, 0.5576, 0.5473], ["Hf", 0.6887, 0.0134, 0.852], ["O", 0.4766, 0.9518, 0.6149], ["Sc", 0.9529, 0.5749, 0.6447], ["Sc", 0.3485, 0.4047, 0.869], ["O", 0.1675, 0.3025, 0.6801], ["Sc", 0.0085, 0.7135, 0.5148], ["O", 0.0844, 0.069, 0.643], ["Sc", 0.7206, 0.5923, 0.7308], ["O", 0.937, 0.4144, 0.6024], ["O", 0.2583, 0.7814, 0.7412], ["O", 0.0737, 0.7124, 0.5876], ["O", 0.3211, 0.1923, 0.7304], ["O", 0.4918, 0.0318, 0.525], ["O", 0.4814, 0.8167, 0.4853], ["Sc", 0.8451, 0.8803, 0.7883], ["Sc", 0.1824, 0.9076, 0.4252], ["Hf", 0.346, 0.3863, 0.7273], ["O", 0.1599, 0.3748, 0.8836], ["O", 0.7931, 0.7906, 0.4716], ["Hf", 0.5229, 0.2228, 0.7323], ["Sc", 0.2009, 0.503, 0.6501], ["Hf", 0.2293, 0.1008, 0.8015], ["O", 0.3084, 0.4156, 0.5106], ["O", 0.0394, 0.387, 0.7909], ["O", 0.8905, 0.2089, 0.6932], ["Sc", 0.9217, 0.5254, 0.4235], ["O", 0.7846, 0.5122, 0.6022], ["O", 0.7636, 0.002, 0.5049], ["Hf", 0.7858, 0.3734, 0.5498], ["Hf", 0.214, 0.2469, 0.6067], ["O", 0.8406, 0.0792, 0.7922], ["Hf", 0.5537, 0.3002, 0.4105], ["O", 0.1271, 0.3609, 0.5898], ["O", 0.8327, 0.9441, 0.7096], ["O", 0.5199, 0.1265, 0.3711], ["O", 0.0988, 0.1575, 0.5359], ["O", 0.65, 0.0066, 0.4151], ["O", 0.8002, 0.0066, 0.6085], ["O", 0.5343, 0.6333, 0.4507], ["Sc", 0.0194, 0.2265, 0.8309], ["Hf", 0.197, 0.5871, 0.7696], ["O", 0.6702, 0.2295, 0.459], ["O", 0.0173, 0.7647, 0.6822], ["Sc", 0.1164, 0.4188, 0.3703], ["O", 0.5113, 0.9886, 0.8678], ["O", 0.0528, 0.975, 0.753], ["H", 0.4003, 0.3829, 0.208], ["H", 0.1192, 0.6545, 0.3468], ["H", 0.1702, 0.9798, 0.3228], ["H", 0.5854, 0.1137, 0.3524], ["H", 0.1468, 0.4515, 0.8869], ["H", 0.8534, 0.2558, 0.9056], ["H", 0.0181, 0.0064, 0.8822], ["H", 0.6008, 0.6433, 0.9021]]}, "definitions": "The barrier for holes is the channel's valence edge less the insulator's, and that for electrons is the insulator's conduction edge less the channel's. By our own rule, the glass's valence edge passes over one filled level for every 20 anions, which in oxides usually puts it 0.2 to 0.7 eV under the highest, and with nitrogen can put it further. Its conduction edge passes over up to as many empty levels that are spread over fewer than ten atoms.", "run_times": ["r²SCAN and HSE06 on the channel in our DFT code, 2 runs (3 to 12 atoms): 24 to 45 s each on 16 vCPUs (AMD EPYC, Intel Xeon).", "melt, quench and vibrations of the glass with PET-MAD, 6 runs (99 atoms): 1,914 to 2,050 s each on 4 vCPUs (AMD EPYC).", "r²SCAN relaxation of the glass in our DFT code, 6 runs (99 atoms): 105 to 473 s each on 16 vCPUs (AMD EPYC, Intel Xeon).", "levels of the glass in our DFT code, once with HSE06 and twice with dielectric-dependent PBE0, 6 runs (99 atoms): 345 to 867 s each on 16 vCPUs (AMD EPYC, Intel Xeon).", "melt and quench of the film with PET-MAD, 16 runs (133 atoms): 2,034 to 2,488 s each on 4 vCPUs (AMD EPYC).", "relaxation of the sheet on the film with PET-MAD and D3, 16 runs (169 atoms): 428 to 717 s each on 4 vCPUs (AMD EPYC).", "r²SCAN+rVV10 relaxation of the stack in our DFT code, 16 runs (169 atoms): 106 to 193 s each on 16 vCPUs (AMD EPYC)."]}